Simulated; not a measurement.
{"material": "amorphous Al₄₀Hf₃₀Si₃₀ oxide", "nominal_atomic_percent": {"Al": 14.29, "Hf": 10.71, "O": 64.29, "Si": 10.71}, "how_its_cells_were_made": "The learned potential PET-MAD-S 1.6 cooled 6 melts of about 98 atoms (starting temperature 4100 to 4500 K) at 90 to 99 K/ps, with its pressure corrected to DFT's, to 45% of their starting temperature, and then to 300 K in a few ps. VASP, in r²SCAN+rVV10 without spin, then relaxed each glass's atoms and volume at 0 K. Springs kept the hot anions from pairing. So fast a quench leaves more disorder than a real glass has, and the composition may really crystallise or unmix.", "cell": "Number 5 of 6. One cell's values scatter about the glass's.", "atoms_in_the_cell": {"Al": 14, "Hf": 11, "O": 63, "Si": 10}, "structure": {"method": "A learned potential's quench, last relaxed in r²SCAN+rVV10 by our DFT code.", "cubic_cell_side_angstrom": 10.504, "positions_angstrom": {"Al": [[5.01, 0.92, 6.95], [2.12, 7.83, 5.68], [4.96, 7.65, 0.03], [5.05, 1.1, 1.95], [4.08, 9.6, 3.62], [6.63, 9.12, 3.32], [1.4, 3.97, 7.77], [8.24, 6.08, 6.6], [5.4, 2.44, 9.4], [2.91, 8.83, 8.47], [9.12, 7.33, 3.92], [3.23, 6.27, 1.42], [1.27, 0.37, 0.89], [10.32, 9.93, 5.09]], "Hf": [[7.92, 7.26, 9.95], [0.06, 9.61, 7.99], [0.0, 4.94, 5.05], [3.75, 5.04, 5.53], [0.33, 5.1, 1.66], [5.81, 5.97, 3.12], [8.43, 1.21, 7.41], [7.08, 3.14, 4.54], [4.48, 5.31, 8.72], [5.96, 10.14, 9.37], [5.37, 7.92, 6.26]], "O": [[5.93, 6.59, 9.41], [8.02, 1.89, 5.66], [8.16, 10.1, 9.17], [8.59, 3.01, 8.29], [7.18, 7.43, 6.56], [2.09, 10.37, 8.23], [0.48, 3.65, 3.49], [3.19, 3.25, 4.77], [0.38, 0.92, 4.42], [3.52, 6.47, 10.18], [5.46, 9.19, 4.66], [0.51, 3.68, 6.33], [3.86, 0.82, 3.57], [7.64, 6.04, 0.96], [2.63, 0.91, 0.0], [8.36, 0.69, 1.06], [4.56, 6.77, 4.53], [0.63, 1.6, 1.88], [8.93, 2.17, 3.22], [8.06, 10.11, 3.42], [0.92, 9.0, 6.16], [3.92, 2.41, 1.85], [1.44, 8.02, 8.95], [5.43, 2.02, 5.48], [9.85, 5.97, 3.14], [5.97, 3.85, 8.29], [1.87, 6.1, 5.26], [9.55, 7.69, 8.62], [6.43, 1.35, 8.17], [4.69, 7.32, 1.79], [1.7, 2.63, 8.79], [4.97, 5.99, 6.91], [6.5, 8.63, 0.04], [2.6, 8.64, 4.07], [7.35, 7.47, 3.48], [4.11, 1.52, 8.47], [8.87, 8.54, 0.74], [10.49, 6.34, 0.13], [7.14, 4.32, 2.65], [7.14, 3.74, 10.38], [1.77, 6.89, 2.27], [9.13, 9.91, 6.39], [10.29, 0.99, 7.96], [2.23, 4.54, 1.12], [9.36, 3.96, 1.11], [5.48, 9.71, 7.38], [1.8, 9.5, 1.83], [9.56, 6.78, 5.58], [3.09, 4.49, 7.42], [5.61, 1.16, 0.17], [0.73, 5.51, 8.28], [0.03, 10.25, 10.26], [5.59, 4.55, 4.59], [5.31, 9.82, 2.28], [3.33, 8.05, 6.93], [6.54, 1.7, 2.82], [3.45, 0.75, 6.07], [4.38, 4.95, 2.02], [4.29, 3.71, 10.14], [8.31, 4.64, 5.47], [4.21, 9.0, 9.62], [8.09, 5.55, 8.37], [10.48, 8.58, 3.67]], "Si": [[3.84, 1.79, 4.9], [7.99, 0.99, 2.6], [1.45, 8.38, 2.87], [0.37, 6.8, 9.13], [0.1, 2.05, 3.31], [2.52, 1.29, 8.96], [8.98, 10.01, 0.13], [7.84, 4.45, 1.19], [3.66, 3.75, 1.15], [7.54, 4.06, 8.78]]}}, "density": {"method": "The volume that VASP's r²SCAN+rVV10 gave after the learned potential's quench.", "known_error": "It was 4% from the measured density (root mean square) in 45 oxide glasses and dense films.", "g_per_cm3": 5.2}, "thermal_conductivity": {"method": "Calculated by the harmonic theory of Allen and Feldman, in r²SCAN+rVV10 without spin, by our plane-wave PAW DFT code. That relaxed the cell's atoms again at its volume, to 0.003 eV/Å, and found its force constants by perturbation theory, at 500 eV and Γ. They were interpolated to 4×4×4 wavevectors, with the long-ranged forces of the Born charges. A mode's diffusivity sums its couplings to the others by the heat flux, and we gave that sum's delta function a Gaussian's standard deviation of 1.4 meV, which is four spacings of the lower half of the modes. The modes have Bose–Einstein statistics, and the structure is frozen at every temperature. Anharmonicity, the long free paths of sound waves, any electrons' heat and a film's interfaces are left out.", "known_error": "It usually reads low, and it failed its check on films. For about 55 bulk oxide glasses at room temperature, it gave a median 0.8 of the measured value, and 0.65 to 1.1 for eight in ten. About a quarter of those were measured as diffusivities, which we multiplied by our own heat capacities. For 19 oxide and nitride films the median was 0.8 too, but that range was 0.5 to 1.6, and it predicted the changes between one laboratory's films no better than assuming none. In–Zn and In–Ga–Zn oxides read 0.45 to 0.75, and no oxide of Hf or Zr could be checked. Other temperatures are nearly unchecked, and the cold values can be much lower still, as Si₃N₄'s was at 100 K.", "at_300_k_w_per_m_k": 0.833, "along_x_y_and_z_at_300_k_w_per_m_k": [0.782, 0.905, 0.812], "by_temperature_w_per_m_k": {"100 K": 0.379, "150 K": 0.542, "200 K": 0.667, "250 K": 0.762, "300 K": 0.833, "400 K": 0.928, "500 K": 0.984, "600 K": 1.02}}, "dielectric_response": {"method": "Perturbation theory in r²SCAN+rVV10 by our DFT code, on a shifted 2×2×2 mesh, with the ions' part from the harmonic modes at Γ. One soft mode can dominate that part in a cell.", "known_error": "These weren't themselves checked against measurements. In 356 oxide cells both constants were a median 2% above those of a method in VASP, whose static constant erred by about 25% against measured oxides. That one was 1.6 to 1.8 times too high for five of nine films with much La or Zr, and only 0.4 to 0.6 of the four highest measured constants, those of Nb₂O₅, SrTa₂O₆, LaLuO₃ and a bismuth borate.", "electronic_dielectric_constant": 3.19, "static_dielectric_constant": 9.52, "mean_born_charges_e": {"Al": 2.88, "Hf": 4.57, "O": -1.97, "Si": 3.33}}, "run_times": ["r²SCAN+rVV10 relaxation, perturbation theory with a field and Allen–Feldman sums in our DFT code (98 atoms): 377 s on 16 vCPUs (AMD EPYC)."]}